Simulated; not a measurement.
{"formula": "TiSnO4", "space_group": "I4_1md", "property": "refractive index and optical absorption", "method": {"name": "r²SCAN by independent particles, moved to HSE06's gap, without excitons, local fields, phonons or spin–orbit coupling", "program": "dft", "known_error": "In our tests on 54 crystals with direct gaps over 1.2 eV, it missed the refractive index measured below the gap by 3% on average, while Abbe numbers were about a quarter too high, and absorption near the edge was often only half the measured."}, "notes": ["The onsets share the error of HSE06's gap. In our tests on 25 oxides of early transition metals to which it gave 2 to 4 eV, HSE06 missed the measured gap, mostly an edge of absorption, by 0.4 eV on average, and was usually too wide.", "The remaining notes are on the crystal's structure and ground state.", "The gap in r²SCAN is typically 20 to 30% too narrow, by our tests."], "structure": {"cell": {"a": 6.618, "c": 6.177}, "sites": [["Ti", "4a", 0, 0, 0], ["Sn", "4a", 0, 0, 0.4978], ["O", "8b", 0, 0.1932, 0.7589], ["O", "8b", 0, 0.1965, 0.2363]], "relaxed_in": "r²SCAN", "starting_structure": "a calculated one from the Alexandria database"}, "values": {"refractive_index_at_long_wavelengths": 2.17, "electronic_permittivity": 4.73, "refractive_index_at_589_nm": 2.25, "refractive_index_at_589_nm_by_polarisation": {"across c": 2.2, "along c": 2.35}, "birefringence_at_long_wavelengths": 0.144, "birefringence_at_589_nm": 0.152, "abbe_number": 22, "onset_of_direct_absorption_at_1_per_μm_eV": 4.12, "onset_above_band_gap_eV": 0.68, "onset_of_direct_absorption_at_10_per_μm_eV": 4.65, "direct_absorption_at_589_nm_per_μm": 0, "efficiency_of_an_ideal_solar_cell_0.5_μm_thick_by_direct_absorption_percent": 0.0}, "ground_state": {"method": "r²SCAN", "program": "dft", "energy_above_hull_meV_per_atom": 49, "magnetic_order": "none"}, "notes_on_the_results": {"notes": ["Every transition is moved up by 1.24 eV, which makes the least direct gap 3.44 eV, as in HSE06. That is also its band gap.", "The transition across r²SCAN's least direct gap, at Γ, is forbidden or nearly so: its Kane energy 2|p|²/m is under 0.01 eV. The first transition at that point whose mean Kane energy is 1 eV or more lies 1.68 eV higher.", "Direct absorption that is under 1 per μm, but can still matter in a thick piece, begins at the least direct gap of 3.44 eV.", "The polarisations' onsets lie close together: their spread, from where one reaches 1 per μm to where all do, is 0.05 eV.", "Up to 10 eV, the mean ε₂, smoothed, has peaks of 6.6 at 5.5 eV and 5.6 at 8.1 eV.", "The remaining notes are on the crystal's structure and ground state.", "Another structure of this formula, one from the Materials Project in space group Cmmm, lies 24 meV per atom below the crystal."]}, "run_times": {"this_property": ["HSE06 single point (12 atoms, 4×4×4 k-mesh): 13 s on 16 vCPUs (AMD EPYC).", "r²SCAN single point with independent-particle optics, 2 runs (12 atoms, 5×5×5 k-mesh): 11 s (1 k-point for the optics, 27 empty bands) and 77 s (42 empty bands) on 4 vCPUs (AMD EPYC).", "Together these used 9.3 vCPU-minutes."]}}